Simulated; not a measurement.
{"formula": "SbSeI", "space_group": "Pnma", "property": "the gap in a hybrid made for molecules, with unscreened exchange at long range", "method": {"name": "a long-range corrected hybrid, starting from the crystal as relaxed in r²SCAN+rVV10", "program": "dft", "settings": {"hybrid": "CAM-B3LYP"}, "run_in": "CAM-B3LYP", "as_run": ["The DFT code calculated the crystal as relaxed in r²SCAN+rVV10, with no atom moved, in CAM-B3LYP, which has 19% exact exchange at short range and 65% at long range, with parameters fitted to molecules."], "in_general": "CAM-B3LYP (Yanai et al., 2004) and LC-ωPBE (Vydrov and Scuseria, 2006) lack a crystal's screening. Spin–orbit coupling and zero-point motion are left out. Allowing for those, in our tests CAM-B3LYP's gaps were 1 to 3 eV too wide in semiconductors and main-group oxides, and LC-ωPBE's 4 to 5, reaching 5 and 7 with partly filled d shells. CAM-B3LYP was within about 1 eV in alkali halides and alkaline-earth fluorides. The DFT code gives the levels and the moments. Our own scripts find the band edges, taking levels between the k-mesh's points from a like hybrid of shorter range.", "caveats": ["Spin–orbit coupling, which is left out, may narrow this gap. In our tests on 207 iodides, pooled over methods from PBE and r²SCAN to hybrids and G₀W₀, it took 0.2 eV off the gap in the median, and up to 0.5."]}, "notes": ["The DFT code calculated the crystal as relaxed in r²SCAN+rVV10, with no atom moved, in CAM-B3LYP, which has 19% exact exchange at short range and 65% at long range, with parameters fitted to molecules."], "values": {"band_gap_by_CAM-B3LYP_in_eV": 4.4}, "structure": {"cell": {"a": 8.835, "b": 4.141, "c": 10.497}, "sites": [["Sb", "4c", 0.1154, 0.25, 0.1293], ["Se", "4c", 0.3357, 0.25, 0.4537], ["I", "4c", 0.015, 0.25, 0.6741]], "relaxed_in": "r²SCAN+rVV10", "starting_structure": "a measured one from the Crystallography Open Database"}, "notes_on_the_results": {"notes": ["Band gap (CAM-B3LYP): 4.40 eV, indirect, from a point near k = (0, 0, 0.43) to a point near k = (0.37, 0, 0.43). At their nearest, the two edges' k-points lie 0.26 Å⁻¹ apart. The least direct gap is 4.45 eV, at a point near k = (0.27, 0, 0.36). Spin–orbit coupling, which is left out, may narrow this gap. In our tests on 207 iodides, pooled over methods from PBE and r²SCAN to hybrids and G₀W₀, it took 0.2 eV off the gap in the median, and up to 0.5. r²SCAN+rVV10's own gap is 1.62 eV, and its least direct gap is 1.67 eV. Here k is in the reciprocal axes of the conventional cell."]}, "run_times": {"this_calculation": ["CAM-B3LYP single point (12 atoms, 32 k-points): 1.8 min on 16 vCPUs (AMD EPYC).", "The DFT code, double-range-separated hybrid single point with band energies (12 atoms, 32 k-points, bands at 7 k-points): 4.2 min on 16 vCPUs (Intel Xeon).", "Together these used 96 vCPU-minutes."]}}